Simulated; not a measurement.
{"series": "The residual resistivity of RuSi (CsCl type) with Ru on sites of Si", "what_changes": "their number", "about": "These values are gathered from the members' own records, and the series may have further members that aren't given here. A pair of members is compared in the methods that have both. The methods disagree on it if two put it in opposite orders, each by more than any stated margin, and it's otherwise too close to tell if one is within that margin. Signs are counted likewise. A percentage is null where the mean size is within the margin. Agreement between methods doesn't show that they're right.", "quantities": [{"quantity": "the residual resistivity, in µΩ·cm", "methods_and_checks": ["The Kubo–Greenwood formula on plane-wave DFT in VASP, with our own extrapolation from an added scattering rate η to none, in three random supercells of about 200 sites, with their atoms at rest after relaxations by a learned potential and then PBEsol. The cells' scatter leaves a value unsure by several per cent or more, in all the methods alike, so close members' order is unsure. We didn't calculate whether a crystal would hold so much disorder. We compared about 680 of our results with about 3 defects for each 100 sites, in PBEsol, with the dilute limit by another method and program, which they needn't match exactly. In hosts with ample carriers, about 530 defects with no spin gave a median of 0.99 times that limit, with four fifths between 0.78 and 1.22 times, and all between 0.3 and 2.5. Another 70 weak scatterers, whose limit is under 5 µΩ·cm, gave 0.8 to 2.3 times, and 34 that were run with spin 0.2 to 1.9. In semimetals and other hosts with few carriers, 46 gave 0.1 to 3.3 times. That leaves out the cases that we call unresolved and ten whose guests lay in another place, and no larger amount was compared. The functionals share these errors, so their spread is no bound on them. This method narrowly passed its lab check on crystals. r²SCAN (or PBEsol, for three with moments) was off by a factor of 1.32 on average, where our limit for passing is 1.35, against the measured residual resistivities of 21 crystals with 2 to 26% of vacancies or solutes. It gave 0.6 to 1.3 times the measured value, but 3.5 times for one nitride whose perfect crystal is unstable. It put in the right order all ten pairs that differ only in amount, and whose measured values differ by over 20%. None had interstitials or exchanged atoms, and none was of NiAl, TiN, Ru, Mo, Rh or Ir."], "members": [{"member": "2.8 for each 100 of all its sites, which is 6% of its Si sites", "note": "In r²SCAN and PBEsol the cells differ so much that the value is over 15% unsure.", "r²SCAN": 83.0, "PBEsol": 82.9, "LDA": 79.5}, {"member": "6.1 for each 100 of all its sites, which is 12% of its Si sites", "r²SCAN": 176.0, "PBEsol": 159.0, "LDA": 154.0}], "agreement": {"margin": 2.0, "all methods": {"on_each_member's_sign": {"agree": 2, "disagree": 0}, "on_each_pair's_order": {"agree": 1, "disagree": 0}}, "PBEsol against r²SCAN": {"on_each_member's_sign": {"agree": 2, "disagree": 0}, "on_each_pair's_order": {"agree": 1, "disagree": 0}, "mean_difference": -8.55, "mean_absolute_difference_as_percent_of_the_mean_size": 6.6, "mean_absolute_difference_in_changes_between_members_as_percent_of_their_mean_size": 18.2}, "LDA against r²SCAN": {"on_each_member's_sign": {"agree": 2, "disagree": 0}, "on_each_pair's_order": {"agree": 1, "disagree": 0}, "mean_difference": -12.8, "mean_absolute_difference_as_percent_of_the_mean_size": 9.8, "mean_absolute_difference_in_changes_between_members_as_percent_of_their_mean_size": 19.9}}}]}